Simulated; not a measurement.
{"formula": "Mg6Pt2In", "space_group": "Immm", "property": "electric field gradients and quadrupole couplings", "method": {"name": "r²SCAN", "program": "dft", "known_error": "These runs use's own PAW data, which differ from the ground state's."}, "notes": ["The gradients are for atoms at rest. Vzz is the tensor's principal value of largest size. A coupling is the size of eQVzz/h, for the isotope's tabulated quadrupole moment Q (Stone, IAEA, INDC(NDS)-0833, 2021). A site's number counts its element's sites in the structure's order.", "Spin–orbit coupling is left out, which can move the gradients at and beside Pt and In. In our tests it moved some heavy elements' by next to nothing, and Bi's in Bi₂Se₃ by over half."], "values": {"sites": {"Mg1": {"Vzz_1e21_V_per_m2": -0.68, "asymmetry": 0.5, "isotope": "25Mg", "quadrupole_coupling_size_MHz": 3.28, "highest_NQR_line_MHz": 0.943}, "Mg2": {"Vzz_1e21_V_per_m2": 1.91, "asymmetry": 0.24, "isotope": "25Mg", "quadrupole_coupling_size_MHz": 9.21, "highest_NQR_line_MHz": 2.73}, "Mg3": {"Vzz_1e21_V_per_m2": -2.4, "asymmetry": 0.14, "isotope": "25Mg", "quadrupole_coupling_size_MHz": 11.5, "highest_NQR_line_MHz": 3.45}, "Pt1": {"Vzz_1e21_V_per_m2": 14.2, "asymmetry": 0.12, "Vzz_axis": "along c"}, "Pt2": {"Vzz_1e21_V_per_m2": -7.82, "asymmetry": 0.44, "Vzz_axis": "along c (towards a neighbouring Pt)"}, "In1": {"Vzz_1e21_V_per_m2": -21.7, "asymmetry": 0.51, "isotope": "115In", "quadrupole_coupling_size_MHz": 405, "highest_NQR_line_MHz": 66.0}, "In2": {"Vzz_1e21_V_per_m2": 3.85, "asymmetry": 0.31, "isotope": "115In", "quadrupole_coupling_size_MHz": 71.9, "highest_NQR_line_MHz": 11.9}}}, "structure": {"cell": {"a": 8.426, "b": 8.645, "c": 10.073}, "sites": [["Mg", "8l", 0, 0.1879, 0.1576], ["Mg", "8m", 0.2924, 0, 0.248], ["Mg", "8n", 0.3114, 0.2993, 0], ["Pt", "4e", 0.1812, 0, 0], ["Pt", "4i", 0, 0, 0.3621], ["In", "2b", 0, 0.5, 0.5], ["In", "2d", 0.5, 0, 0.5]], "relaxed_in": "r²SCAN", "starting_structure": "a calculated one from the Alexandria database"}, "ground_state": {"method": "r²SCAN", "program": "dft", "energy_above_hull_meV_per_atom": 61, "magnetic_order": "none"}, "notes_on_the_results": {"notes": ["By Löwdin's projections in the DFT code, Pt1's d orbitals hold 9.45 electrons, and dxy + dx²−y² − (dxz + dyz)/2 − dz² is −0.09, with z along the axis of Vzz; Pt2's d orbitals hold 9.54 electrons, and dxy + dx²−y² − (dxz + dyz)/2 − dz² is +0.04, with z along the axis of Vzz. These counts move charge from anions to cations, so they compare only between sites with like neighbours, and to about 0.03 electron. A positive imbalance makes Vzz more positive, but uneven p orbitals, which aren't counted, often outweigh it.", "The gradient at Pt1 and Pt2 is what is left of large parts that cancel.", "At Mg1, Mg2, Mg3, In1 and In2, a coarser mesh of k-points may change the gradient by up to a quarter, or by 0.04 × 10²¹ V/m² where it is small.", "We haven't compared a gradient at Pt1 and Pt2 with measurement, so the known error doesn't cover it."]}, "run_times": {"this_property": ["r²SCAN single point with electric field gradients (18 atoms, 8×8×8 k-mesh): 3.9 min on 4 vCPUs (Intel Xeon).", "r²SCAN single point with electric field gradients on a coarser k-mesh as a check (18 atoms, 256 k-points): 72 s on 4 vCPUs (Intel Xeon).", "r²SCAN single point (18 atoms, 256 k-points): 27 s on 16 vCPUs (Intel Xeon).", "Together these used 28 vCPU-minutes."]}}